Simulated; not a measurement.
{"formula": "Mg4Au2Ge", "space_group": "R-3m", "property": "Bader charges", "method": {"name": "r²SCAN, with Bader's analysis of the density", "program": "our DFT code", "known_error": "In our tests on over 100 crystals, our DFT code's and VASP's mean charges of an element differed by 0.01 e in the median, and by about 0.3 e at most, in perchlorates, where our DFT code's match a calculation with all the electrons."}, "notes": ["A Bader charge is not an oxidation state: in a salt it's usually smaller, and in an alloy it also counts how the atoms share the space.", "Our own script averages the atoms' charges, and gives any maximum of the density on a bond between two like atoms of a non-metal or metalloid to those atoms.", "Electrons between the atoms, as in an electride, count as an atom's unless the density has a maximum there.", "The values leave out spin–orbit coupling."], "structure": {"cell": {"a": 4.536, "c": 23.283}, "sites": [["Mg", "6c", 0, 0, 0.1281], ["Mg", "6c", 0, 0, 0.3784], ["Au", "6c", 0, 0, 0.2447], ["Ge", "3a", 0, 0, 0]], "relaxed_in": "r²SCAN", "starting_structure": "a calculated one from the Alexandria database"}, "values": {"mean_charges_e": {"Mg": 1.56, "Au": -2.37, "Ge": -1.51}, "mean_basin_volumes_Å3": {"Mg": 6.7, "Au": 40.9, "Ge": 29.5}}, "ground_state": {"method": "r²SCAN", "program": "our DFT code", "energy_above_hull_meV_per_atom": 103, "magnetic_order": "none"}, "run_times": {"this_property": ["Our DFT code, r²SCAN single point with Bader charges (7 atoms, 784 k-points): 17 s on 4 vCPUs (AMD EPYC)."]}}